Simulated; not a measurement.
{"formula": "Mg3Au2Bi", "space_group": "P4/mmm", "property": "optical response and colour of a metal", "method": {"name": "r²SCAN", "program": "dft", "known_error": "In our tests on 21 metals, its reflectance near 633 nm missed the measured one by 4 percentage points in the median, but by 19 to 28 in copper, TiN and AuAl₂, and in an earlier test by 38 in VN."}, "notes": ["The spectrum is that of independent particles, without local fields or spin–orbit coupling. The free electrons' damping isn't calculated, but taken as 0.1 eV. The transitions between bands are smeared by 0.1 eV, and their lifetimes, which would smooth peaks and dips, are left out.", "A reflectance is a flat surface's at normal incidence, and the colour is that of its mirror reflection in daylight. They and ε are means over polarisations. The film is free-standing and has that mean ε, and the sunlight is AM1.5G. The sphere is far smaller than the wavelength, and a value for a range is a mean over photon energy. The dip is the lowest clear local minimum from 390 to 750 nm, and its place is only rough.", "r²SCAN puts the filled d bands of Au too high, so any transitions from them begin too low, in a true metal by some tenths of an eV.", "The lowest plasmon is taken as the first energy at which ε₁ rises through zero with an ε₂ under 2, or under 5 if that zero is sharp. The strongest peak of energy loss can lie far higher. Over 8 eV ε₁ often grazes zero, so the plasmon can be many eV wide, and another zero could have counted. Its energy hasn't been tested against measurement."], "values": {"unscreened_plasma_energy_of_free_electrons_eV": 7.74, "least_unscreened_plasma_energy_over_polarisations_eV": 6.28, "polarisation_of_plasmon_and_onset": "across c", "lowest_plasmon_eV": 10.74, "interband_onset_eV": null, "reflectance_percent": {"450 nm": 82, "550 nm": 80, "633 nm": 83, "650 nm": 84}, "permittivity_at_633_nm": {"ε1": -23, "ε2": 14}, "dip_in_reflectance": {"wavelength_nm": 520, "reflectance_percent": 78}, "interband_ε2": {"0.5 eV": 96, "0.75 eV": 45, "1 eV": 26, "1.25 eV": 35, "1.5 eV": 29, "2 eV": 13, "3 eV": 5.5, "5 eV": 3.4}, "plasmonic_quality_−ε1/ε2_at_633_nm": 1.6, "colour_CIELAB": {"L*": 92, "a*": 2, "b*": 0, "C*": 2}, "sunlight_absorbed_by_an_opaque_piece_percent": 17, "daylight_through_a_10_nm_film_percent": 24, "width_of_hyperbolic_range_eV": 0.0, "absorption_of_a_small_sphere_in_water_um2_per_um3": {"400 to 700 nm": 12, "700 to 1350 nm": 1.8}, "mean_interband_ε2_from_800_to_2500_nm": 40}, "structure": {"cell": {"a": 3.326, "c": 11.161}, "sites": [["Mg", "1a", 0, 0, 0], ["Mg", "2g", 0, 0, 0.2826], ["Au", "2h", 0.5, 0.5, 0.1432], ["Bi", "1d", 0.5, 0.5, 0.5]], "relaxed_in": "r²SCAN", "starting_structure": "a calculated one from the Alexandria database"}, "ground_state": {"method": "r²SCAN", "program": "dft", "energy_above_hull_meV_per_atom": 62, "magnetic_order": "none"}, "notes_on_the_results": {"notes": ["The free electrons' plasma energy is 7.74 eV (8.4 across c and 6.3 along c). The plasmon is given for light polarised across c, where the crystal conducts best. With the transitions between bands, the lowest plasmon lies at 10.74 eV, where that polarisation's ε₁ rises through zero and ε₂, with the free electrons' part, is 1.2. By axis, the lowest plasmons are: none under 8 eV across c and 5.64 eV along c.", "For light polarised across c, the ε₂ of the transitions between bands is already over 1 at 0.3 eV, the lowest energy that is looked at, so no onset is given. A clear window, in which it stays under 1 just above the plasmon, is looked for only where the plasmon lies under 5 eV.", "At 633 nm, by axis, ε is −24 + 9.0i across c and −22 + 24i along c. Depending on the polarisation, it reflects 87% across c and 76% along c, a contrast of 12 points by the unrounded values.", "The absorption of a small sphere of it in water has no strong, clear peak between 0.5 and 5 eV, but rises to 151 μm² per μm³ by 5 eV. The sphere's plasmon needs ε₁ near −3.5 and a small ε₂.", "From 5.65 eV to 6.02 eV, ε₁ is negative for one polarisation and positive for another. But to count as hyperbolic it has to be larger in size than ε₂ in both, and no such range is 0.05 eV wide. Within that stretch it comes nearest at 5.76 eV, where ε is −2.7 + 3.0i across c and 0.45 + 3.5i along c."]}, "run_times": {"this_property": ["r²SCAN single point with independent-particle optics (6 atoms, 486 k-points, 79 bands, k·p interpolation between the k-points): 65 s on 4 vCPUs (AMD EPYC)."]}}